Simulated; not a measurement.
{"formula": "LiTl2RhCl6", "space_group": "P-3m1", "property": "spin–orbit splittings at the band edges", "method": {"name": "r²SCAN with spin–orbit coupling", "program": "dft", "known_error": "In our tests on 11 semiconductors with no atom heavier than tellurium, r²SCAN's split-off energies were typically 5% under the measured ones (in Carrier and Wei, arXiv:cond-mat/0403409), while its gaps are usually too narrow, and its spin splittings have had only one test against measurement (Sakano et al., arXiv:1205.3005)."}, "notes": ["The bands, and so the gap, were made self-consistent with spin–orbit coupling, with no atom moved.", "The crystal has an inversion, which with time reversal keeps every level twofold, so no band's spins are split.", "The remaining notes are on the crystal's structure and ground state.", "In our tests on compounds of Rh, Ir, Pd, Pt or Au with oxygen or a halogen, the gap in r²SCAN+rVV10 was typically 30 to 50% narrower than HSE06's, which may itself be too wide."], "structure": {"cell": {"a": 6.807, "c": 5.9}, "sites": [["Li", "1a", 0, 0, 0], ["Tl", "2d", "1/3", "2/3", 0.2853], ["Rh", "1b", 0, 0, 0.5], ["Cl", "6i", 0.1624, 0.8376, 0.7303]], "relaxed_in": "r²SCAN+rVV10", "starting_structure": "a calculated one, made by putting other elements into a structure from the Materials Project or the Crystallography Open Database and relaxing it with the learned potential PET-OMat"}, "values": {"r²SCAN_gap_without_the_coupling_eV": 1.87, "r²SCAN_gap_with_the_coupling_eV": 1.8, "valence_top_at": "K", "conduction_bottom_at": "L", "valence_spin_splitting_meV": 0, "valence_spin_splitting_coefficient_α_eV_Å": 0, "conduction_spin_splitting_meV": 0, "conduction_spin_splitting_coefficient_α_eV_Å": 0}, "ground_state": {"method": "r²SCAN+rVV10", "program": "dft", "energy_above_hull_meV_per_atom": 0, "magnetic_order": "none"}, "notes_on_the_results": {"notes": ["Without the coupling, neither edge is a threefold level that lies clear of the other bands, so no split-off energy is given."]}, "run_times": {"this_property": ["r²SCAN single point, 2 runs (10 atoms): 7 s (48 k-points) and 7 s (180 k-points) on 4 vCPUs.", "r²SCAN single point with band energies, 3 runs (10 atoms, 48 k-points): from 10 s (bands at 34 k-points) to 22 s (bands at 54 k-points) on 4 vCPUs (Intel Xeon), summing to 50 s.", "r²SCAN+SOC single point with band energies (10 atoms, 48 k-points, with a search for the band edges over many further k-points): 7 s on 16 vCPUs (Intel Xeon).", "Together these used 6.1 vCPU-minutes."]}}